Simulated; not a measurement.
{"formula": "NaSr2ReN4", "space_group": "P2_1/m", "property": "refractive index and optical absorption", "method": {"name": "r²SCAN by independent particles, moved to HSE06's gap, without excitons, local fields, phonons or spin–orbit coupling", "program": "dft", "known_error": "In our tests on 54 crystals with direct gaps over 1.2 eV, it missed the refractive index measured below the gap by 3% on average, while Abbe numbers were about a quarter too high, and absorption near the edge was often only half the measured."}, "notes": ["If p, d or f levels of Re form a band edge, spin–orbit coupling mixes them, which can brighten a weak or forbidden transition, though not one that parity forbids, and can shrink the spread between polarisations.", "The onsets share the error of HSE06's gap. In our tests on 150 semiconductors to which it gave 1 to 4 eV, HSE06 missed the measured gap by 0.3 eV on average, and was up to about 1 eV too narrow in ionic ones.", "The remaining notes are on the crystal's structure and ground state.", "The gap in r²SCAN is typically 20 to 30% too narrow, by our tests."], "values": {"refractive_index_at_long_wavelengths": 2.26, "electronic_permittivity": 5.1, "refractive_index_at_589_nm": 2.37, "refractive_index_at_589_nm_by_polarisation": {"along b": 2.31, "nearly perpendicular to the ab plane": 2.37, "at 5° from a": 2.42}, "birefringence_at_long_wavelengths": 0.094, "birefringence_at_589_nm": 0.113, "abbe_number": 16, "onset_of_direct_absorption_at_1_per_μm_eV": 3.61, "onset_above_band_gap_eV": 0.43, "onset_of_direct_absorption_at_10_per_μm_eV": 4.05, "direct_absorption_at_589_nm_per_μm": 0, "efficiency_of_an_ideal_solar_cell_0.5_μm_thick_by_direct_absorption_percent": 0.9}, "structure": {"cell": {"a": 6.165, "b": 5.992, "c": 7.216, "beta": 103.4}, "sites": [["Na", "2e", 0.2371, 0.25, 0.3096], ["Sr", "2e", 0.7609, 0.25, 0.458], ["Sr", "2e", 0.7721, 0.25, 0.9634], ["Re", "2e", 0.2365, 0.25, 0.7939], ["N", "2e", 0.3827, 0.25, 0.04], ["N", "2e", 0.4392, 0.25, 0.6439], ["N", "4f", 0.0501, 0.0106, 0.7444]], "relaxed_in": "r²SCAN", "starting_structure": "a calculated one from the Open Quantum Materials Database"}, "ground_state": {"method": "r²SCAN", "program": "dft", "energy_above_hull_meV_per_atom": 0, "magnetic_order": "none"}, "notes_on_the_results": {"notes": ["Every transition is moved up by 0.66 eV, which makes the least direct gap 3.18 eV, as in HSE06. That is also its band gap.", "The transition across r²SCAN's least direct gap, at Γ, is forbidden or nearly so: its Kane energy 2|p|²/m is under 0.01 eV. The first transition at that point whose mean Kane energy is 1 eV or more lies 1.51 eV higher.", "Direct absorption that is under 1 per μm, but can still matter in a thick piece, begins at the least direct gap of 3.18 eV.", "Some polarisation reaches 1 per μm at 3.57 eV, and at 3.94 eV all of them do, a spread of 0.36 eV. The first polarisation lies at 25° from c and the last at 23° from a, 75° apart.", "Up to 10 eV, the mean ε₂, smoothed by 0.1 eV, has peaks of 6.6 at 4.5 eV, 5.7 at 5.9 eV and 7.4 at 7.8 eV.", "Sunlight (AM1.5G) offers 1.1 mA/cm² above the band gap of 3.18 eV, of which a film 500 nm thick on a mirror, with no reflection at its front, absorbs 0.3. With only the radiative loss of a perfect absorber with that gap, a film's efficiency would be 0.9%."]}, "run_times": {"this_property": ["HSE06 single point with band energies (16 atoms, 36 k-points, bands at 7 k-points): 21 s on 16 vCPUs (Intel Xeon).", "r²SCAN single point with independent-particle optics (16 atoms, 60 k-points, 30-point k-mesh for the optics, 148 bands, k·p interpolation between the k-points): 87 s on 4 vCPUs (Intel Xeon).", "r²SCAN single point with independent-particle optics (16 atoms, 60 k-points, 1 k-point for the optics, 57 empty bands): 34 s on 4 vCPUs (Intel Xeon).", "Together these used 14 vCPU-minutes."]}}